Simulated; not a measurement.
{"series": "Ions by the loss of OH2 from Al(OH2)X, in the gas", "what_changes": "the ligand X", "about": "These values are gathered from the members' own records, and the series may have further members that aren't given here. A pair of members is compared in the methods that have both. The methods disagree on it if two put it in opposite orders, each by more than any stated margin, and it's otherwise too close to tell if one is within that margin. Signs are counted likewise. A percentage is null where the mean size is within the margin. Agreement between methods doesn't show that they're right.", "quantities": [{"quantity": "the threshold at 0 K of dissociative ionisation, in eV", "methods_and_checks": ["A threshold is the least energy that an electron has to bring for the parts at rest, with no barrier or resonance calculated, and a negative one means that the step gives out energy. Single points in PySCF, in a triple-zeta basis with diffuse functions (quadruple zeta for CCSD(T)), on ωB97X-D3(BJ) structures, with a shared spin–orbit shift and, unless the value is vertical, zero-point energy. A member may never have been made. Each ion has the lowest form that any start reached. Other isomers weren't searched for, and may lie lower. The check that follows covers only the members that are marked as within it. On 16 measured thresholds of dissociative ionisation (of halomethanes, three hydrides and three carbonyls), ωB97M-V is off by a mean of 0.25 eV (2.1%), which passes the limit of 3% that was set beforehand, as do its trends."], "members": [{"member": "e⁻ + AlH(OH2) → AlH⁺ + H2O + 2 e⁻ (X = H)", "note": "AlH(OH2) keeps 1 imaginary mode, of up to 111i cm⁻¹, which pushing the atoms that way didn't remove.", "ωB97M-V": 8.56, "PBE0-D3(BJ)": 8.53, "r²SCAN-D4": 8.45, "B2GP-PLYP-D3(BJ)": 8.46, "CCSD(T)": 8.65}, {"member": "e⁻ + AlMe(OH2) → AlMe⁺ + H2O + 2 e⁻ (X = Me)", "ωB97M-V": 8.02, "PBE0-D3(BJ)": 7.95, "r²SCAN-D4": 7.9, "B2GP-PLYP-D3(BJ)": 7.94, "CCSD(T)": 8.12}, {"member": "e⁻ + AlCl(OH2) → AlCl⁺ + H2O + 2 e⁻ (X = Cl)", "ωB97M-V": 9.6, "PBE0-D3(BJ)": 9.46, "r²SCAN-D4": 9.31, "B2GP-PLYP-D3(BJ)": 9.42, "CCSD(T)": 9.52}], "agreement": {"margin": 0.05, "all methods": {"on_each_member's_sign": {"agree": 3, "disagree": 0}, "on_each_pair's_order": {"agree": 3, "disagree": 0}}, "PBE0-D3(BJ) against ωB97M-V": {"on_each_member's_sign": {"agree": 3, "disagree": 0}, "on_each_pair's_order": {"agree": 3, "disagree": 0}, "mean_difference": -0.08, "mean_absolute_difference_as_percent_of_the_mean_size": 0.9, "mean_absolute_difference_in_changes_between_members_as_percent_of_their_mean_size": 7.0}, "r²SCAN-D4 against ωB97M-V": {"on_each_member's_sign": {"agree": 3, "disagree": 0}, "on_each_pair's_order": {"agree": 3, "disagree": 0}, "mean_difference": -0.173, "mean_absolute_difference_as_percent_of_the_mean_size": 2.0, "mean_absolute_difference_in_changes_between_members_as_percent_of_their_mean_size": 11.4}, "B2GP-PLYP-D3(BJ) against ωB97M-V": {"on_each_member's_sign": {"agree": 3, "disagree": 0}, "on_each_pair's_order": {"agree": 3, "disagree": 0}, "mean_difference": -0.12, "mean_absolute_difference_as_percent_of_the_mean_size": 1.4, "mean_absolute_difference_in_changes_between_members_as_percent_of_their_mean_size": 6.3}, "CCSD(T) against ωB97M-V": {"on_each_member's_sign": {"agree": 3, "disagree": 0}, "on_each_pair's_order": {"agree": 3, "disagree": 0}, "mean_difference": 0.0367, "mean_absolute_difference_as_percent_of_the_mean_size": 1.0, "mean_absolute_difference_in_changes_between_members_as_percent_of_their_mean_size": 11.4}}}, {"quantity": "the threshold at 0 K of dissociative attachment, with the electron on what remains, in eV", "methods_and_checks": ["A threshold is the least energy that an electron has to bring for the parts at rest, with no barrier or resonance calculated, and a negative one means that the step gives out energy. Single points in PySCF, in a triple-zeta basis with diffuse functions (quadruple zeta for CCSD(T)), on ωB97X-D3(BJ) structures, with a shared spin–orbit shift and, unless the value is vertical, zero-point energy. A member may never have been made. Each ion has the lowest form that any start reached. Other isomers weren't searched for, and may lie lower. Thresholds of attachment aren't checked against measurements."], "members": [{"member": "e⁻ + AlH(OH2) → AlH⁻ + H2O (X = H)", "note": "AlH(OH2) keeps 1 imaginary mode, of up to 111i cm⁻¹, which pushing the atoms that way didn't remove.", "ωB97M-V": 0.31, "PBE0-D3(BJ)": 0.08, "r²SCAN-D4": 0.01, "B2GP-PLYP-D3(BJ)": 0.23, "CCSD(T)": 0.16}, {"member": "e⁻ + AlCl(OH2) → AlCl⁻ + H2O (X = Cl)", "ωB97M-V": 0.3, "PBE0-D3(BJ)": 0.06, "r²SCAN-D4": 0.01, "B2GP-PLYP-D3(BJ)": 0.19, "CCSD(T)": 0.13}], "agreement": {"margin": 0.05, "all methods": {"on_each_member's_sign": {"agree": 0, "disagree": 0, "too_close_to_tell": 2}, "on_each_pair's_order": {"agree": 0, "disagree": 0, "too_close_to_tell": 1}}, "PBE0-D3(BJ) against ωB97M-V": {"on_each_member's_sign": {"agree": 2, "disagree": 0}, "on_each_pair's_order": {"agree": 0, "disagree": 0, "too_close_to_tell": 1}, "mean_difference": -0.235, "mean_absolute_difference_as_percent_of_the_mean_size": 77.0, "mean_absolute_difference_in_changes_between_members_as_percent_of_their_mean_size": null}, "r²SCAN-D4 against ωB97M-V": {"on_each_member's_sign": {"agree": 0, "disagree": 0, "too_close_to_tell": 2}, "on_each_pair's_order": {"agree": 0, "disagree": 0, "too_close_to_tell": 1}, "mean_difference": -0.295, "mean_absolute_difference_as_percent_of_the_mean_size": 96.7, "mean_absolute_difference_in_changes_between_members_as_percent_of_their_mean_size": null}, "B2GP-PLYP-D3(BJ) against ωB97M-V": {"on_each_member's_sign": {"agree": 2, "disagree": 0}, "on_each_pair's_order": {"agree": 0, "disagree": 0, "too_close_to_tell": 1}, "mean_difference": -0.095, "mean_absolute_difference_as_percent_of_the_mean_size": 31.1, "mean_absolute_difference_in_changes_between_members_as_percent_of_their_mean_size": null}, "CCSD(T) against ωB97M-V": {"on_each_member's_sign": {"agree": 2, "disagree": 0}, "on_each_pair's_order": {"agree": 0, "disagree": 0, "too_close_to_tell": 1}, "mean_difference": -0.16, "mean_absolute_difference_as_percent_of_the_mean_size": 52.5, "mean_absolute_difference_in_changes_between_members_as_percent_of_their_mean_size": null}}}]}